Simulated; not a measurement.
{"formula": "MgHgZn2Se4", "space_group": "I-42m", "property": "point defect", "of": {"defect": "interstitial H"}, "method": {"name": "HSE06 supercell at one k-point, with the atoms held where r²SCAN+rVV10 left them after a search in PBEsol, and corrected for its size", "program": "VASP 6.6.1, with our DFT code for the band gap and the permittivities, and pydefect 0.10.1 for the correction", "known_error": "Hydrogen's levels were 0.09 eV from measured ones on average in eight semiconductors."}, "notes": ["Charges from +1 to −1 were calculated, in a supercell of 48 atoms whose images lie 10.9 Å apart. There, at one mean-value k-point, away from Γ, VASP relaxed ten defect structures with PBEsol, and then, with r²SCAN+rVV10, the best at each charge that the defect held. A relaxation stops, often at its first step in the second functional, once it is predicted to gain under 4 meV more in the first or 8 meV in the second, and that gain is counted. One that runs out of steps may have up to 50 meV left. The size correction (after Kumagai and Oba) uses a static permittivity of 10.7 to 10.8 by axis.", "Only its likeliest places were calculated, so a lower one may have been missed. Only the nearest neighbours are listed, so longer bonds may be left out.", "The remaining notes are on the crystal's structure and ground state.", "The gap in r²SCAN+rVV10 is typically 20 to 30% too narrow, by our tests.", "With spin–orbit coupling a gap in r²SCAN+rVV10 is usually too narrow, so it needn't be nearer the real one than the gap without."], "structure": {"cell": {"a": 5.789, "c": 11.845}, "sites": [["Mg", "2a", 0, 0, 0], ["Hg", "2b", 0, 0, 0.5], ["Zn", "4d", 0, 0.5, 0.25], ["Se", "8i", 0.2421, 0.2421, 0.1352]], "relaxed_in": "r²SCAN+rVV10", "starting_structure": "a calculated one from the Alexandria database"}, "values": {"host_band_gap_eV": 1.98, "stable_charges": [1, -1], "transition_levels": [{"charges": "+1/-1", "above_valence_band_eV": 1.77, "below_conduction_band_eV": 0.21}]}, "ground_state": {"method": "r²SCAN+rVV10", "program": "our DFT code", "energy_above_hull_meV_per_atom": 29, "magnetic_order": "none"}, "notes_on_the_results": {"notes": ["VASP then ran HSE06 on three of the defect's structures and on the perfect cell, with the atoms held. Those are the states that were stable in r²SCAN or might become so, and the hybrid hasn't tested any other charge. The valence-band top is the perfect cell's highest level, moved by r²SCAN's step from its k-point to the true top, and the gap of 2.0 eV is HSE06's by our DFT code. These values leave out spin–orbit coupling, which narrows the ground state's gap by 0.11 eV.", "As the Fermi level rises through the gap, the defect's charge goes from +1 to −1. (+1/−1) lies 1.77 eV above the valence-band top and 0.21 eV below the conduction-band bottom. It takes more than one electron at once (negative U), and there the charge 0 lies 0.20 eV higher by a hydrogen-like estimate.", "Counting from the valence-band top, the study from r²SCAN+rVV10's energies, in the same gap, has (+1/−1) at 1.62 eV.", "At a charge of +1, it has 1 Se at 1.50 Å, and one Hg atom has moved 0.7 Å away from it. At a charge of −1, it has 1 Zn at 1.63 Å and 1 Mg at 1.93 Å, and one Zn atom has moved 1.0 Å towards it."]}, "run_times": {"this_property": ["Our DFT code, r²SCAN single point, 2 runs (8 atoms): 5 s (75 k-points) and 17 s (200 k-points) on 4 vCPUs (AMD EPYC).", "Our DFT code, r²SCAN single point with band energies, 2 runs (8 atoms, 75 k-points): 11 s (bands at 3 k-points) and 13 s (bands at 49 k-points) on 4 vCPUs (AMD EPYC).", "Our DFT code, HSE06 single point (8 atoms, 75 k-points): 39 s on 16 vCPUs (AMD EPYC).", "Our DFT code, r²SCAN single point with band energies (8 atoms, 5×5×5 k-mesh, bands at 4 k-points): 11 s on 4 vCPUs (AMD EPYC).", "Our DFT code, r²SCAN DFPT Γ-point phonons, permittivity and Born charges with their ground state (8 atoms, 147 k-points, further k-points of its own for the field's response): 54 s on 16 vCPUs (AMD EPYC).", "pydefect, finite-size charge corrections, 16 runs: 2 to 6 s each on 4 vCPUs, summing to 54 s.", "Its runs, timed or not, include those on the perfect crystal, and the semilocal search for the defect's structures."]}}